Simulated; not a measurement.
{"formula": "GdVO3", "space_group": "Pnma", "property": "surface energy and band edges", "of": {"face": "(0 1 0)", "terminations": ["GdO, with O at 1.50 Å beneath it as cut", "O, with V at 0.40 Å beneath it as cut"]}, "method": {"name": "r²SCAN+U (U = 1 eV on V) on a slab", "program": "dft"}, "notes": ["The cut breaks 19.7 Gd–O (2.31 to 2.67 Å) and 6.6 V–O (1.99 Å) bonds per nm², for the two new faces together.", "The slab's two sides differ, so its energy and stress are their means, and any pair of numbers is in the order of the terminations.", "With a U, the d or f electrons at a face may have several states, and no other was sought.", "The slab is bare and stoichiometric. A learned potential (PET-OMat, with Tb for Gd) chose its cut.", "The remaining notes are on the crystal's structure and ground state.", "In our tests on oxides, the gap in r²SCAN with a U missed measured ones by 0.5 eV on average, and was about as often too wide as too narrow.", "r²SCAN+U can choose the wrong magnetic order, or give one to a crystal that really has none."], "caution": "Some of these results are doubtful; see the notes after them.", "values": {"mean_surface_energy_J_per_m2": null, "ionisation_energy_eV": null, "electron_affinity_eV": null}, "structure": {"cell": {"a": 5.702, "b": 7.59, "c": 5.33}, "sites": [["Gd", "4c", 0.0676, 0.25, 0.4821], ["V", "4a", 0, 0, 0], ["O", "4c", 0.4625, 0.25, 0.6054], ["O", "8d", 0.1918, 0.5531, 0.6988]], "relaxed_in": "r²SCAN+U (U = 1 eV on V)", "starting_structure": "a calculated one from the Materials Project", "slab": {"atoms": 60, "thickness_A": 22.8, "surface_cell": {"a": 5.33, "b": 5.7, "gamma": 90.0}}}, "ground_state": {"method": "r²SCAN+U", "program": "dft", "energy_above_hull_meV_per_atom": 0, "magnetic_order": "ferrimagnetic"}, "notes_on_the_results": {"notes": ["As cut, the slab has an electric field inside, from a polar cut or from charge that passes between its sides, and it wasn't relaxed. Another termination of this face needn't have one. Such a field tilts a slab's levels, and makes its energy depend on its thickness. So its figures are unreliable, and none is given as a value."], "on_the_method": {"known_error": "None applies, since it gives no value."}}, "run_times": {"this_property": ["The learned potential PET-OMat, first guess at the structure, which DFT may not use (20 atoms): 8 s on 4 vCPUs (Intel Xeon).", "The learned potential PET-OMat, screening and relaxations of candidate slabs, 4 runs: from 89 s (at most 96 atoms, 1 face) to 4.5 min (at most 200 atoms, 2 faces) on 16 vCPUs, summing to 10 min.", "r²SCAN+U relaxation in a fixed cell, with its SCF unconverged, 2 runs (80 atoms, spin-polarised, cell with vacuum): 30 min (9 k-points) and 55 min (12 k-points) on 16 vCPUs (AMD EPYC).", "r²SCAN+U relaxation in a fixed cell, 3 runs (spin-polarised, cell with vacuum): from 92 min (120 atoms, 9 k-points, 6 steps) to 4.0 h (80 atoms, 9 k-points, 9 steps) on 32 vCPUs (AMD EPYC), summing to 8.8 h.", "r²SCAN+U relaxation in a fixed cell, 5 runs (spin-polarised): from 5.3 min (20 atoms, 144 k-points, 4 steps) to 24 min (40 atoms, 75 k-points, 5 steps) on 16 vCPUs, summing to 74 min.", "r²SCAN+U single point, 10 runs (spin-polarised): from 25 s (20 atoms, 150 k-points) to 24 min (80 atoms, 15 k-points, cell with vacuum) on 16 vCPUs (AMD EPYC), summing to 55 min.", "r²SCAN+U single point, 4 runs (spin-polarised, cell with vacuum): from 9.7 min (80 atoms, 12 k-points) to 3.0 h (60 atoms, 110 k-points) on 32 vCPUs, summing to 5.0 h.", "r²SCAN+U single point with band energies, 2 runs (spin-polarised, cell with vacuum): 11 min (60 atoms, 24 k-points, bands at 29 k-points) and 77 min (120 atoms, 12 k-points, bands at 17 k-points) on 32 vCPUs.", "r²SCAN+U single point with band energies, 2 runs (20 atoms, bands at 1 k-point, spin-polarised): 60 s (36 k-points) and 2.3 min (96 k-points) on 4 vCPUs (Intel Xeon).", "HSE06 single point with band energies (20 atoms, 36 k-points, bands at 5 k-points, spin-polarised): 11 min on 16 vCPUs (Intel Xeon).", "HSE06 single point, with its SCF unconverged (80 atoms, 6 k-points, spin-polarised, cell with vacuum): 21 min on 32 vCPUs (AMD EPYC).", "HSE06 single point, unfinished (80 atoms, 6 k-points, spin-polarised, cell with vacuum): 5.0 h on 32 vCPUs (AMD EPYC).", "HSE06 single point, unfinished (40 atoms, 12 k-points, spin-polarised, cell with vacuum): 20 h on 16 vCPUs (AMD EPYC).", "r²SCAN+U single point, with its SCF unconverged (60 atoms, 30 k-points, spin-polarised, cell with vacuum): 93 min on 16 vCPUs (AMD EPYC).", "r²SCAN+U single point, out of memory (60 atoms, 30 k-points, spin-polarised, cell with vacuum): 13 s on 16 vCPUs (AMD EPYC).", "Together these used 1067 vCPU-hours.", "These runs were for 4 cuts of its faces together."]}}